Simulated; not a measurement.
{"formula": "Cr3Pd12Ga", "space_group": "P4/mmm", "property": "altermagnetism and spin splitting", "method": {"name": "r²SCAN", "program": "dft", "known_error": "Its classing of a given order agreed with a second analysis for all 137 antiferromagnets in our tests, so it is as sure as the calculated order and structure."}, "notes": ["The remaining notes are on the crystal's structure and ground state.", "r²SCAN puts the magnetic metals Cr, Fe and Co too low in energy beside many of their compounds, so one that has been made can seem unstable, most of all where that element is among its competing phases.", "r²SCAN can give a metal moments that are too large, or that the real one lacks, and can choose the wrong order."], "values": {"is_altermagnet": false, "largest_spin_moment_within_a_sphere_μB": 3.45}, "structure": {"cell": {"a": 3.899, "c": 15.481}, "sites": [["Cr", "1a", 0, 0, 0], ["Cr", "2g", 0, 0, 0.2503], ["Pd", "1c", 0.5, 0.5, 0], ["Pd", "1d", 0.5, 0.5, 0.5], ["Pd", "2h", 0.5, 0.5, 0.2505], ["Pd", "4i", 0, 0.5, 0.1253], ["Pd", "4i", 0, 0.5, 0.3762], ["Ga", "1b", 0, 0, 0.5]], "relaxed_in": "r²SCAN", "starting_structure": "a calculated one from the Alexandria database"}, "ground_state": {"method": "r²SCAN", "program": "dft", "energy_above_hull_meV_per_atom": 13, "magnetic_order": "antiferromagnetic"}, "notes_on_the_results": {"notes": ["In the calculated order, spins are opposed in all of the Cr1–Cr2 pairs at 3.87 Å and in all of the Cr1–Cr1 pairs at 3.90 Å. An element's sites are numbered as they come in the structure. The real crystal's pattern can be another.", "It isn't an altermagnet, since a translation takes one spin's atoms to the other's, which makes the two spins' bands the same at every k-point. None of the orders that were searched is one."]}}